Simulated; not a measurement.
{"material": "amorphous Ta₅₂Ge₄₈ oxide", "nominal_atomic_percent": {"Ge": 14.72, "O": 69.33, "Ta": 15.95}, "how_its_cells_were_made": "The learned potential PET-MAD-S 1.6 cooled 6 melts of about 100 atoms (starting temperature 4000 to 4300 K) at 88 to 94 K/ps, with its pressure corrected to DFT's, to 45% of their starting temperature, and then to 300 K in a few ps. VASP, in r²SCAN+rVV10 without spin, then relaxed each glass's atoms and volume at 0 K. Springs kept the hot anions from pairing. So fast a quench leaves more disorder than a real glass has, and the composition may really crystallise or unmix.", "cell": "Number 4 of 6. One cell's values scatter about the glass's.", "atoms_in_the_cell": {"Ge": 14, "O": 68, "Ta": 16}, "structure": {"method": "A learned potential's quench, last relaxed in r²SCAN+rVV10 by our DFT code.", "cubic_cell_side_angstrom": 11.18, "positions_angstrom": {"Ge": [[4.92, 3.99, 2.17], [4.53, 8.0, 10.4], [7.31, 0.21, 9.57], [6.24, 2.2, 6.21], [0.34, 10.04, 10.44], [4.11, 1.54, 1.97], [9.17, 4.0, 1.59], [2.09, 1.68, 8.96], [6.69, 5.52, 0.16], [1.92, 7.32, 3.18], [4.29, 11.15, 10.25], [10.07, 0.32, 3.76], [1.94, 6.24, 10.68], [9.08, 2.95, 4.79]], "O": [[7.7, 4.16, 0.72], [1.01, 9.09, 9.16], [9.74, 8.41, 8.79], [1.5, 10.23, 0.6], [4.61, 9.63, 11.04], [10.12, 7.22, 6.6], [0.67, 4.06, 2.75], [7.01, 6.61, 1.6], [7.82, 0.42, 0.05], [8.74, 10.88, 4.72], [9.86, 5.63, 1.73], [6.98, 4.95, 9.67], [10.45, 1.89, 4.33], [7.2, 9.67, 2.42], [9.53, 0.24, 2.11], [6.05, 7.14, 10.43], [0.35, 7.05, 10.53], [4.11, 7.68, 5.93], [10.06, 4.48, 5.13], [5.82, 7.75, 3.87], [2.07, 6.23, 8.92], [0.95, 4.26, 6.61], [4.03, 8.28, 8.72], [9.22, 8.33, 2.1], [7.59, 9.94, 8.52], [5.61, 2.34, 2.36], [7.53, 9.16, 10.95], [5.31, 4.78, 3.66], [1.74, 4.79, 0.36], [10.68, 5.72, 8.56], [3.05, 2.89, 8.11], [3.26, 3.15, 1.97], [7.37, 7.08, 8.01], [2.11, 3.16, 4.72], [7.74, 8.73, 6.07], [10.44, 3.15, 8.85], [8.49, 5.06, 7.07], [8.85, 6.86, 10.76], [9.8, 10.92, 7.12], [1.58, 2.3, 10.5], [0.37, 10.59, 3.71], [1.03, 6.36, 4.4], [3.26, 7.21, 0.13], [5.63, 0.54, 9.31], [10.73, 0.3, 9.83], [4.74, 5.75, 8.2], [4.05, 1.16, 0.29], [7.35, 2.74, 5.02], [1.28, 1.37, 1.94], [6.36, 5.96, 5.94], [6.27, 3.3, 7.56], [1.59, 7.59, 6.98], [5.11, 4.88, 0.7], [9.56, 2.53, 6.63], [2.9, 0.14, 9.21], [10.46, 3.11, 0.76], [3.54, 5.23, 6.05], [2.31, 9.01, 3.17], [8.31, 1.36, 8.73], [0.9, 1.33, 7.74], [6.61, 0.51, 6.49], [3.5, 0.22, 2.9], [10.19, 9.31, 0.21], [8.42, 6.86, 4.25], [4.56, 2.44, 5.72], [8.69, 3.41, 3.11], [3.41, 6.46, 3.34], [0.83, 7.26, 1.82]], "Ta": [[8.09, 10.5, 6.49], [10.19, 1.29, 8.25], [6.5, 5.15, 7.91], [1.76, 10.71, 2.41], [4.85, 6.36, 4.68], [3.37, 7.01, 7.5], [0.71, 4.52, 4.5], [3.07, 3.45, 6.3], [10.3, 7.22, 0.91], [0.23, 7.46, 8.32], [8.5, 10.16, 1.13], [10.33, 4.29, 7.39], [8.07, 8.07, 9.51], [8.38, 6.88, 6.14], [1.15, 3.06, 1.02], [7.44, 7.79, 2.9]]}}, "density": {"method": "The volume that VASP's r²SCAN+rVV10 gave after the learned potential's quench.", "known_error": "It was 4% from the measured density (root mean square) in 45 oxide glasses and dense films.", "g_per_cm3": 5.94}, "thermal_conductivity": {"method": "Calculated by the harmonic theory of Allen and Feldman, in r²SCAN+rVV10 without spin, by our plane-wave PAW DFT code. That relaxed the cell's atoms again at its volume, to 0.003 eV/Å, and found its force constants by perturbation theory, at 500 eV and Γ. They were interpolated to 4×4×4 wavevectors, with the long-ranged forces of the Born charges. A mode's diffusivity sums its couplings to the others by the heat flux, and we gave that sum's delta function a Gaussian's standard deviation of 1.2 meV, which is four spacings of the lower half of the modes. The modes have Bose–Einstein statistics, and the structure is frozen at every temperature. Anharmonicity, the long free paths of sound waves, any electrons' heat and a film's interfaces are left out.", "known_error": "It usually reads low, and it failed its check on films. For about 55 bulk oxide glasses at room temperature, it gave a median 0.8 of the measured value, and 0.65 to 1.1 for eight in ten. About a quarter of those were measured as diffusivities, which we multiplied by our own heat capacities. For 19 oxide and nitride films the median was 0.8 too, but that range was 0.5 to 1.6, and it predicted the changes between one laboratory's films no better than assuming none. In–Zn and In–Ga–Zn oxides read 0.45 to 0.75, and no oxide of Hf or Zr could be checked. Other temperatures are nearly unchecked, and the cold values can be much lower still, as Si₃N₄'s was at 100 K.", "at_300_k_w_per_m_k": 0.587, "along_x_y_and_z_at_300_k_w_per_m_k": [0.592, 0.563, 0.606], "by_temperature_w_per_m_k": {"100 K": 0.322, "150 K": 0.422, "200 K": 0.493, "250 K": 0.546, "300 K": 0.587, "400 K": 0.643, "500 K": 0.677, "600 K": 0.699}}, "dielectric_response": {"method": "Perturbation theory in r²SCAN+rVV10 by our DFT code, on a shifted 2×2×2 mesh, with the ions' part from the harmonic modes at Γ. One soft mode can dominate that part in a cell.", "known_error": "These weren't themselves checked against measurements. In 356 oxide cells both constants were a median 2% above those of a method in VASP, whose static constant erred by about 25% against measured oxides. That one was 1.6 to 1.8 times too high for five of nine films with much La or Zr, and only 0.4 to 0.6 of the four highest measured constants, those of Nb₂O₅, SrTa₂O₆, LaLuO₃ and a bismuth borate.", "electronic_dielectric_constant": 3.57, "static_dielectric_constant": 12.6, "mean_born_charges_e": {"Ge": 3.81, "O": -2.16, "Ta": 5.83}}, "run_times": ["r²SCAN+rVV10 relaxation, perturbation theory with a field and Allen–Feldman sums in our DFT code (98 atoms): 591 s on 16 vCPUs (AMD EPYC)."]}